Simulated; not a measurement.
{"formula": "HfFe6Sn6", "space_group": "P6/mmm", "property": "Bader charges", "method": {"name": "r²SCAN, with Bader's analysis of the density", "program": "our DFT code", "known_error": "In our tests on over 100 crystals, our DFT code's and VASP's mean charges of an element differed by 0.01 e in the median, and by about 0.3 e at most, in perchlorates, where our DFT code's match a calculation with all the electrons."}, "notes": ["Sites are numbered by element in the order of the structure's list, and are given only where an element's atoms differ by 0.05 e or more.", "A Bader charge is not an oxidation state: in a salt it's usually smaller, and in an alloy it also counts how the atoms share the space.", "Our own script averages the atoms' charges, and gives any maximum of the density on a bond between two like atoms of a non-metal or metalloid to those atoms.", "Electrons between the atoms, as in an electride, count as an atom's unless the density has a maximum there.", "The values leave out spin–orbit coupling.", "The remaining notes are on the crystal's structure and ground state.", "r²SCAN puts the magnetic metals Cr, Fe and Co too low in energy beside many of their compounds, so one that has been made can seem unstable, most of all where that element is among its competing phases. r²SCAN puts grey tin, the reference for Sn, about 0.1 eV per atom too far below white tin, the metal (against the real difference in Mehl et al., arXiv:2010.07168). So a metal's formation energy can be about 0.1 eV too high for each Sn atom, as our fit to measured intermetallics also finds, with a wide scatter. That changes its energy above the hull only where elemental Sn is a competing phase.", "r²SCAN can give a metal moments that are too large, or that the real one lacks, and can choose the wrong order."], "structure": {"cell": {"a": 5.35, "c": 8.935}, "sites": [["Hf", "1a", 0, 0, 0], ["Fe", "6i", 0.5, 0, 0.2476], ["Sn", "2c", "1/3", "2/3", 0], ["Sn", "2d", "1/3", "2/3", 0.5], ["Sn", "2e", 0, 0, 0.3268]], "relaxed_in": "r²SCAN", "starting_structure": "a guess, made by putting other elements into another crystal's structure, and relaxing or resizing it with learned potentials"}, "values": {"mean_charges_e": {"Hf": 1.33, "Fe": 0.03, "Sn": -0.25}, "charges_of_unlike_sites_e": {"Sn1": -0.52, "Sn2": 0.04, "Sn3": -0.28}, "mean_basin_volumes_Å3": {"Hf": 16.1, "Fe": 13.1, "Sn": 21.1}}, "ground_state": {"method": "r²SCAN", "program": "our DFT code", "energy_above_hull_meV_per_atom": 65, "magnetic_order": "antiferromagnetic"}, "run_times": {"this_property": ["Our DFT code, r²SCAN single point with Bader charges (13 atoms, 486 k-points, spin-polarised): 96 s on 16 vCPUs (Intel Xeon)."]}}